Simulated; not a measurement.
{"material": "amorphous Tm₀.₈Y₀.₂O₁.₅ on GaN", "family": "amorphous insulators on GaN and silicon carbide", "design": {"channel": "GaN", "host": "Tm", "guest": "Y", "share": 0.2, "nitrogen": 0}, "what": "one cell of amorphous Tm₀.₈Y₀.₂O₁.₅", "formula": "Tm32Y8O60", "method": "Quenched from the melt with the learned potential PET-MAD, which also gave the vibrations, and relaxed with its cell in r²SCAN (our DFT code). The gap with vibrations is from one snapshot, so its difference from the gap at rest is noisy. A gap is at Γ. It passes over one filled level for every 20 anions, and up to as many empty ones that are spread over fewer than ten atoms. The optical permittivity is from r²SCAN in VASP.", "check_against_measurements": {"summary": "Barriers for holes were compared with 18 photoemission values from three groups, mostly of simple oxides on GaN. A change of insulator within one group's values was 0.63 eV off, against 1.03 eV for predicting no change, but among the metal oxides alone it was hardly better than predicting no change. Barriers for electrons failed the same check (1.6 eV off, no better than no change), and oxynitrides, the interface's own dipole and the other properties are unchecked.", "properties": {"barrier for holes": {"bar": "missed, with an error in a change of 0.63 eV, where 0.5 was allowed and predicting no change gives 1.03", "least_change_taken_as_resolved": "0.65 eV"}}, "failed": {"barrier for electrons": "an error in a change of 1.63 eV, against a bar of 0.50 and 1.60 for predicting no change"}}, "known_limit": "Against 12 measured cases on GaN and SiC, ten of this method's conduction edges were within about 0.8 eV, as often high as low. MgO's was about 3 eV too low, and that of an oxide of Al and Ti 1.5 eV too high. So a change in the barrier for electrons between insulators was no better than predicting none. Where our DFT code holds a lanthanide's 4f shell in the core, it uses pslibrary's PAW files with an added f projector. That projector was set by agreement with VASP, so a repeat in VASP isn't wholly independent.", "caveats": ["The learned potential treated Tm as Lu. DFT has Tm with its 4f shell in the core, so the edges leave out any 4f levels.", "By our own rule, a cell is partly crystallised if its cations' strongest Bragg peak is over half a perfect crystal's. Glassy ones have 0.15 to 0.4 of it, and some lie between.", "The hybrid's gaps of these glasses can miss those of real films by about 2 eV either way. Silica's is 9.9 eV against a measured 8.9 (Afanas'ev and Stesmans, 2000), and MgO's barriers on GaN are 2.3 eV for holes and 0.1 for electrons, against a measured 1.2 and 2.8 (Supardan and colleagues, 2019)."], "quench_ps": 13.8, "partly_crystallised": false, "density_g_cm3": 8.362, "optical_permittivity_zz": 3.831, "gap_ev": {"r2scan": 4.271, "hse06": 5.254, "dielectric_dependent_pbe0": 6.089, "dielectric_dependent_pbe0_with_vibrations": 5.648}, "cations": {"Tm": {"anions_around": 6.188, "median_bond_angstrom": 2.234}, "Y": {"anions_around": 6.125, "median_bond_angstrom": 2.299}}, "largest_force_left_ev_angstrom": 0.052, "structure_from_learned_potential": {"lattice_angstrom": [[11.224, 0.0, 0.0], [0.0, 11.224, 0.0], [0.0, 0.0, 11.224]], "sites_fractional": [["Tm", 0.6263, 0.7647, 0.3149], ["O", 0.4238, 0.6111, 0.0901], ["O", 0.915, 0.2543, 0.2328], ["Y", 0.5158, 0.2828, 0.9591], ["Tm", 0.3364, 0.6919, 0.2561], ["Tm", 0.5984, 0.5384, 0.484], ["Tm", 0.5493, 0.2468, 0.3397], ["Tm", 0.7531, 0.0408, 0.3752], ["O", 0.9059, 0.3767, 0.9964], ["O", 0.0776, 0.1208, 0.5575], ["O", 0.1819, 0.068, 0.826], ["Tm", 0.0408, 0.3113, 0.5879], ["O", 0.0117, 0.8696, 0.8429], ["Y", 0.506, 0.1699, 0.6253], ["O", 0.1997, 0.3837, 0.5052], ["Tm", 0.0054, 0.4417, 0.8386], ["Tm", 0.7018, 0.0179, 0.8856], ["O", 0.6237, 0.1364, 0.0072], ["Tm", 0.1524, 0.5671, 0.474], ["Y", 0.1458, 0.7478, 0.7422], ["O", 0.1127, 0.8792, 0.5917], ["O", 0.6202, 0.2905, 0.7685], ["Y", 0.2362, 0.0366, 0.639], ["O", 0.8206, 0.7957, 0.6743], ["Y", 0.4202, 0.6992, 0.6656], ["Tm", 0.7843, 0.2077, 0.6461], ["O", 0.048, 0.9699, 0.0863], ["O", 0.4258, 0.0974, 0.2532], ["Tm", 0.8513, 0.3866, 0.3634], ["Tm", 0.2432, 0.0921, 0.1464], ["Tm", 0.5489, 0.4985, 0.1909], ["O", 0.4689, 0.8414, 0.232], ["Y", 0.3589, 0.967, 0.8991], ["O", 0.9342, 0.9649, 0.3228], ["Tm", 0.1244, 0.8028, 0.0538], ["Tm", 0.2371, 0.2557, 0.8802], ["O", 0.148, 0.3635, 0.7441], ["Tm", 0.6227, 0.488, 0.7674], ["O", 0.7095, 0.9099, 0.2166], ["O", 0.1284, 0.7427, 0.2327], ["Tm", 0.5555, 0.0069, 0.1442], ["O", 0.9844, 0.6141, 0.7504], ["O", 0.4391, 0.3471, 0.2072], ["O", 0.0152, 0.701, 0.4482], ["O", 0.3875, 0.3969, 0.8623], ["Tm", 0.6597, 0.8892, 0.6011], ["Tm", 0.8682, 0.7391, 0.8545], ["O", 0.2043, 0.6967, 0.918], ["O", 0.9075, 0.3325, 0.7194], ["O", 0.9272, 0.4966, 0.2162], ["O", 0.2783, 0.9191, 0.0617], ["O", 0.244, 0.5308, 0.3142], ["Tm", 0.8013, 0.5283, 0.0585], ["O", 0.6736, 0.6479, 0.1445], ["O", 0.2014, 0.0141, 0.3275], ["Tm", 0.0142, 0.0625, 0.9243], ["Tm", 0.5868, 0.7291, 0.987], ["O", 0.9755, 0.4745, 0.4884], ["O", 0.5299, 0.9117, 0.974], ["O", 0.4984, 0.6126, 0.3356], ["O", 0.6579, 0.3939, 0.0576], ["O", 0.6511, 0.1873, 0.4946], ["O", 0.4915, 0.6429, 0.8419], ["O", 0.1117, 0.1986, 0.0199], ["O", 0.2934, 0.7856, 0.4197], ["O", 0.4304, 0.3136, 0.4808], ["Tm", 0.3941, 0.9523, 0.3772], ["O", 0.6608, 0.4118, 0.3384], ["Tm", 0.8669, 0.9114, 0.1176], ["Tm", 0.1181, 0.8567, 0.3954], ["O", 0.8004, 0.0125, 0.556], ["Tm", 0.0559, 0.3525, 0.1221], ["O", 0.319, 0.8579, 0.7373], ["Tm", 0.9397, 0.6707, 0.2727], ["O", 0.1606, 0.4383, 0.982], ["O", 0.845, 0.0721, 0.0215], ["O", 0.4844, 0.5069, 0.6338], ["Tm", 0.3253, 0.3967, 0.6489], ["O", 0.3368, 0.2104, 0.7097], ["O", 0.6048, 0.9293, 0.4234], ["Tm", 0.2975, 0.3546, 0.3401], ["O", 0.3996, 0.0339, 0.542], ["O", 0.8931, 0.238, 0.4751], ["O", 0.5741, 0.7241, 0.5537], ["O", 0.7776, 0.655, 0.3949], ["Y", 0.0331, 0.1338, 0.356], ["O", 0.6771, 0.1505, 0.2373], ["O", 0.5953, 0.0161, 0.726], ["Tm", 0.8734, 0.6274, 0.5689], ["O", 0.7383, 0.5969, 0.8928], ["O", 0.1653, 0.2512, 0.2549], ["Tm", 0.3175, 0.5523, 0.9479], ["O", 0.3664, 0.1534, 0.9897], ["O", 0.8624, 0.0833, 0.7819], ["O", 0.2482, 0.6024, 0.6396], ["Y", 0.9483, 0.9592, 0.6561], ["O", 0.732, 0.5088, 0.6165], ["O", 0.7524, 0.8487, 0.9541], ["Tm", 0.7784, 0.2308, 0.095], ["O", 0.9294, 0.7225, 0.0761]]}, "structure_after_r2scan": {"lattice_angstrom": [[11.397, -0.358, -0.174], [-0.358, 11.043, -0.023], [-0.174, -0.023, 11.181]], "sites_fractional": [["Tm", 0.6245, 0.7639, 0.3288], ["O", 0.4364, 0.6166, 0.0856], ["O", 0.9341, 0.2581, 0.2308], ["Y", 0.5075, 0.2769, 0.9926], ["Tm", 0.3368, 0.6961, 0.2401], ["Tm", 0.5824, 0.5269, 0.489], ["Tm", 0.5526, 0.2439, 0.3461], ["Tm", 0.7761, 0.046, 0.3704], ["O", 0.9038, 0.3888, 0.0043], ["O", 0.0807, 0.1154, 0.5591], ["O", 0.1842, 0.0553, 0.8215], ["Tm", 0.0366, 0.3048, 0.5861], ["O", 0.0161, 0.8585, 0.8421], ["Y", 0.5132, 0.1863, 0.6426], ["O", 0.1851, 0.3714, 0.4727], ["Tm", 0.013, 0.4248, 0.8476], ["Tm", 0.7051, 0.0234, 0.8919], ["O", 0.6302, 0.1372, 0.0179], ["Tm", 0.135, 0.562, 0.4421], ["Y", 0.1397, 0.7384, 0.7363], ["O", 0.1145, 0.8715, 0.5915], ["O", 0.5903, 0.2977, 0.7999], ["Y", 0.245, 0.0323, 0.6349], ["O", 0.8177, 0.7895, 0.6709], ["Y", 0.4077, 0.7034, 0.6495], ["Tm", 0.7885, 0.1809, 0.6433], ["O", 0.0656, 0.9739, 0.0811], ["O", 0.4381, 0.0889, 0.2569], ["Tm", 0.8422, 0.37, 0.3607], ["Tm", 0.2595, 0.0706, 0.1592], ["Tm", 0.5578, 0.5011, 0.1929], ["O", 0.4786, 0.8391, 0.2392], ["Y", 0.3414, 0.923, 0.9157], ["O", 0.949, 0.9644, 0.3169], ["Tm", 0.1117, 0.7876, 0.0535], ["Tm", 0.2483, 0.2435, 0.8642], ["O", 0.1563, 0.3683, 0.7382], ["Tm", 0.598, 0.4915, 0.7814], ["O", 0.7216, 0.9119, 0.2191], ["O", 0.1015, 0.7354, 0.239], ["Tm", 0.5655, 0.0013, 0.1516], ["O", 0.9759, 0.605, 0.7623], ["O", 0.4473, 0.3369, 0.1939], ["O", 0.0032, 0.6965, 0.4528], ["O", 0.3853, 0.3934, 0.8957], ["Tm", 0.6638, 0.8923, 0.5999], ["Tm", 0.8612, 0.7374, 0.8524], ["O", 0.2301, 0.7336, 0.9127], ["O", 0.9098, 0.3176, 0.7172], ["O", 0.9138, 0.5034, 0.2293], ["O", 0.2816, 0.8835, 0.1026], ["O", 0.2273, 0.5222, 0.2788], ["Tm", 0.8055, 0.5377, 0.0595], ["O", 0.6859, 0.6546, 0.159], ["O", 0.2166, 0.0207, 0.3484], ["Tm", 0.0184, 0.0687, 0.9195], ["Tm", 0.5901, 0.729, 0.9901], ["O", 0.9629, 0.4627, 0.4909], ["O", 0.5271, 0.9102, 0.9745], ["O", 0.4861, 0.6039, 0.3332], ["O", 0.6651, 0.3956, 0.071], ["O", 0.6509, 0.2097, 0.5101], ["O", 0.4789, 0.656, 0.838], ["O", 0.0885, 0.2489, 0.9646], ["O", 0.2918, 0.7797, 0.4098], ["O", 0.4336, 0.3373, 0.4679], ["Tm", 0.4079, 0.9468, 0.389], ["O", 0.6569, 0.4173, 0.3438], ["Tm", 0.875, 0.9158, 0.1161], ["Tm", 0.1195, 0.8542, 0.3933], ["O", 0.8115, 0.0057, 0.5519], ["Tm", 0.0656, 0.3733, 0.1219], ["O", 0.3203, 0.8587, 0.7267], ["Tm", 0.9084, 0.6809, 0.2832], ["O", 0.1456, 0.4986, 0.9929], ["O", 0.854, 0.0788, 0.0231], ["O", 0.4666, 0.5123, 0.6401], ["Tm", 0.3106, 0.3978, 0.6211], ["O", 0.3323, 0.2183, 0.6921], ["O", 0.6145, 0.9431, 0.4212], ["Tm", 0.3045, 0.3606, 0.3176], ["O", 0.4172, 0.0318, 0.5546], ["O", 0.8944, 0.215, 0.4633], ["O", 0.5586, 0.7318, 0.5381], ["O", 0.7637, 0.657, 0.4135], ["Y", 0.0527, 0.1403, 0.3523], ["O", 0.6937, 0.1691, 0.2509], ["O", 0.6325, 0.0443, 0.7144], ["Tm", 0.8655, 0.6129, 0.5782], ["O", 0.7168, 0.6047, 0.902], ["O", 0.1784, 0.2408, 0.2233], ["Tm", 0.3219, 0.5648, 0.9418], ["O", 0.3563, 0.1291, 0.995], ["O", 0.8731, 0.0662, 0.7842], ["O", 0.2334, 0.5988, 0.6148], ["Y", 0.9583, 0.9514, 0.655], ["O", 0.71, 0.5119, 0.632], ["O", 0.7527, 0.8531, 0.9521], ["Tm", 0.789, 0.2405, 0.0933], ["O", 0.9193, 0.7236, 0.0671]]}, "run_times": ["r²SCAN and HSE06 on the channel's crystal in our DFT code (4 atoms): 11 s on 16 vCPUs (Intel Xeon).", "melt, quench and vibrations of the glass with PET-MAD, 6 runs (100 atoms): 1,908 to 2,593 s each on 4 vCPUs (AMD EPYC).", "r²SCAN relaxation of the glass in our DFT code, 6 runs (100 atoms): 196 to 420 s each on 16 vCPUs (AMD EPYC).", "levels of the glass in our DFT code, once with HSE06 and twice with dielectric-dependent PBE0, 6 runs (100 atoms): 284 to 430 s each on 16 vCPUs (AMD EPYC, Intel Xeon).", "melt and quench of the insulator on the channel with PET-MAD, 10 runs (277 atoms): 688 to 2,051 s each on 16 vCPUs (AMD EPYC, Intel Xeon).", "r²SCAN relaxation of the stack in our DFT code, 10 runs (367 atoms): 406 to 1,724 s each on 16 vCPUs (AMD EPYC, Intel Xeon)."]}